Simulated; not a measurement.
{"formula": "RaThP2", "space_group": "R-3m", "property": "refractive index and optical absorption", "method": {"name": "r²SCAN+rVV10 by independent particles, moved to HSE06's gap, without excitons, local fields, phonons or spin–orbit coupling", "program": "dft", "known_error": "In our tests on 54 crystals with direct gaps over 1.2 eV, it missed the refractive index measured below the gap by 3% on average, while Abbe numbers were about a quarter too high, and absorption near the edge was often only half the measured."}, "notes": ["Coordinates of k are in the reciprocal axes of the conventional cell.", "The remaining notes are on the crystal's structure and ground state.", "Nearly all the compounds of Ra from which the hull is built are copies of like elements' compounds, so a missing competing phase is likelier than usual."], "caution": "Some of these results are doubtful; see the notes after them.", "structure": {"cell": {"a": 4.353, "c": 22.623}, "sites": [["Ra", "3a", 0, 0, 0], ["Th", "3b", 0, 0, 0.5], ["P", "6c", 0, 0, 0.2345]], "relaxed_in": "r²SCAN+rVV10", "starting_structure": "a guess, made by putting other elements into another crystal's structure, with its cell estimated from like compounds, by learned potentials and a fit to DFT's volumes"}, "values": {"refractive_index_at_long_wavelengths": 3.31, "electronic_permittivity": 11.0, "refractive_index_at_589_nm": 3.21, "refractive_index_at_589_nm_by_polarisation": {"across c": 3.31, "along c": 3.0}, "birefringence_at_long_wavelengths": 0.096, "birefringence_at_589_nm": 0.311, "abbe_number": null, "onset_of_direct_absorption_at_1_per_μm_eV": 1.0, "onset_above_band_gap_eV": 0.16, "onset_of_direct_absorption_at_10_per_μm_eV": 1.24, "direct_absorption_at_589_nm_per_μm": 18, "efficiency_of_an_ideal_solar_cell_0.5_μm_thick_by_direct_absorption_percent": 24.3}, "ground_state": {"method": "r²SCAN+rVV10", "program": "dft", "energy_above_hull_meV_per_atom": 0, "magnetic_order": "none"}, "notes_on_the_results": {"notes": ["Every transition is moved up by 0.28 eV, which makes the least direct gap 1.00 eV, as in HSE06. The band gap in HSE06 is 0.84 eV, and without phonons nothing is absorbed between the two.", "The transition across r²SCAN+rVV10's least direct gap, at the zone-boundary point k = (0, 0.5, 1), is allowed: its Kane energy 2|p|²/m is 1.76 eV, as a mean over polarisations (1.6 across c and 2.1 along c). That is summed over the 2 transitions within about 0.03 eV of the lowest.", "Up to 8 eV, the mean ε₂, smoothed by 0.1 eV, has peaks of 7.1 at 2.6 eV, 9.6 at 3.9 eV and 8.7 at 6.3 eV.", "Light of 589 nm lies above the direct gap, so the index there is the real part of a complex one, which we haven't tested and which can change fast with the wavelength. The mean index doesn't rise from 656 nm to 486, where it is 3.22 and 3.18, so it has no Abbe number.", "Sunlight (AM1.5G) offers 52.6 mA/cm² above the band gap of 0.84 eV, of which a film 500 nm thick on a mirror, with no reflection at its front, absorbs 48.0 by direct transitions. With only the radiative loss of a perfect absorber with that gap, a film's efficiency would be 24.3%.", "Spin–orbit coupling, which is left out, narrows the least direct gap by 0.21 eV, and may move the onsets by as much.", "The onsets share the error of HSE06's gap. In our tests on 27 semiconductors to which it gave under 1 eV, HSE06 missed the measured gap by 0.2 eV on average.", "The remaining notes are on the crystal's structure and ground state.", "At its size, the gap in r²SCAN+rVV10 is typically 20 to 40% too narrow, by our tests, and can be under half the real one."]}, "run_times": {"this_property": ["HSE06 single point with band energies (4 atoms, 108 k-points, bands at 3 k-points): 15 s on 16 vCPUs (Intel Xeon).", "r²SCAN+rVV10 single point with independent-particle optics, 2 runs (4 atoms, 256 k-points): 12 s (1 k-point for the optics, 25 empty bands) and 5.3 min (40 empty bands, k·p interpolation between the k-points) on 4 vCPUs (Intel Xeon).", "Together these used 26 vCPU-minutes."]}}